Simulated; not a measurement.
{"property": "how strain changes a point defect's energies", "host": "rock-salt TiC", "formula": "TiC", "defect": "Si on a site of Ti", "symbol": "Si_Ti", "method": "Plane-wave PAW DFT, in a supercell of 128 sites with 6×6×6 k-points, Methfessel–Paxton smearing of 0.2 eV and the defect's own symmetry, at 0 K and without vibrations, dispersion or spin–orbit coupling. It started on that site and was rattled and relaxed, and no other site was searched. PBEsol relaxed the atoms to 0.005 eV/Å without strain, and to 0.01 at each strain of the series. r²SCAN and RPBE each moved the atoms again, without strain. Each method has its own lattice and elastic constants, and its cutoff's middle is 390 eV in PBEsol, 450 eV in r²SCAN and 390 eV in RPBE. Each relaxed cell was searched for lower electronic states of that symmetry. A strained one starts from the unstrained structure and magnetic order, so another form may come lower under strain. Dipoles come from the stress less the perfect supercell's, averaged over the defect's own symmetry.", "known_error": "On about 4×4×4 k-points the main method (PBEsol, or RPBE in Fe, Co and Ni) missed 63 measured volumes of solutes and vacancies in elemental metals by just over 25% of their mean size on average, with every clear sign right, which narrowly fails a mark that was set beforehand. It was worst in iron and for both vacancies that were checked, whose contractions came out about twice the measured ones. No compound was checked. The series' departures from straight lines depend on the k-mesh, and are unsure.", "definitions": "Strain and stress are positive in tension. The conventional cell's a lies along x and its b in the plane of x and y, and tensors are listed as xx, yy, zz, yz, xz and xy. The elastic dipole is minus the formation energy's slope in the strain, with the atoms' chemical potentials fixed. The relaxation volume is that energy's slope in the pressure, where 1 Å³ is 6.24 meV/GPa. It's the crystal's change of volume at a fixed number of sites. An atom's listed neighbours are only its nearest, and may leave out bonds that are over about a tenth longer. Under biaxial strain the crystal is a film on the named plane with a free face, and under uniaxial stress a bar along the named direction with free sides, both by linear elasticity.", "notes": [], "host_crystal": {"space_group": "Fm-3m", "a_b_c_Å": {"PBEsol": [4.293, 4.293, 4.293], "r²SCAN": [4.327, 4.327, 4.327], "RPBE": [4.359, 4.359, 4.359]}, "volume_per_atom_Å3": {"PBEsol": 9.89, "r²SCAN": 10.13, "RPBE": 10.36}, "bulk_modulus_GPa": {"PBEsol": 268, "r²SCAN": 263, "RPBE": 238}, "elastic_constants_in_PBEsol_GPa": {"C11": 556, "C12": 124, "C44": 173}}, "structure_in_PBEsol": {"point_group_within_0.04_Å": "m-3m", "in_words": "One Si has 6 C at 2.09 Å, and lies on a site of Ti, which in the perfect crystal has 6 neighbours at a mean 2.15 Å.", "nearest_atoms_Å": ["Si 0.00 0.00 0.00", "C 2.09 0.00 0.00", "C 0.00 0.00 -2.09", "C 0.00 0.00 2.09", "C 0.00 -2.09 0.00", "C 0.00 2.09 0.00", "C -2.09 0.00 0.00"]}, "Bader_charges_and_volumes_in_PBEsol": "Si +2.59 e and 4.9 Å³; the perfect host's C -1.66 e and 11.8 Å³; the perfect host's Ti +1.66 e and 8.0 Å³", "elastic_dipole_eV": {"PBEsol": [-4.6, -4.6, -4.6, 0.0, 0.0, 0.0], "r²SCAN": [-5.2, -5.2, -5.2, 0.0, 0.0, 0.0], "RPBE": [-4.6, -4.6, -4.6, 0.0, 0.0, 0.0]}, "relaxation_volume_Å3": {"PBEsol": -2.7, "r²SCAN": -3.2, "RPBE": -3.1}, "slopes_of_the_formation_energy": {"meV_per_%_of_biaxial_strain": {"(0 0 1)": {"PBEsol": 71, "r²SCAN": 79, "RPBE": 69}}, "meV_per_%_of_strain_under_uniaxial_stress": {"[1 0 0]": {"PBEsol": 29, "r²SCAN": 32, "RPBE": 28}}}, "agreement_of_the_methods": "Each of the defect's volumes and slopes has 3 methods. Of the 3 that aren't close to zero, they agree on every sign, and their range is a median 13% of the largest size.", "series_in_PBEsol": {"hydrostatic_pressure": {"volume_change_%": [-1.5, 0.0, 1.5], "pressure_GPa": [4.15, 0.0, -3.89], "defect": {"change_in_formation_energy_meV": [-70, 0, 66], "mean_distance_from_Si_to_its_6_nearest_C_Å": [2.079, 2.089, 2.1]}}, "biaxial_strain_on_(0 0 1)": {"strain_%": [-2.0, -1.0, 0.0, 1.0, 2.0], "stress_GPa": [-14.02, -6.61, 0.0, 5.9, 11.16], "volume_change_per_unit_strain": 1.55, "defect": {"change_in_formation_energy_meV": [-182, -81, 0, 60, 95], "mean_distance_from_Si_to_its_6_nearest_C_Å": [2.067, 2.078, 2.089, 2.101, 2.113]}}, "uniaxial_stress_along_[1 0 0]": {"strain_%": [-1.0, 0.0, 1.0], "stress_GPa": [-5.38, 0.0, 4.84], "volume_change_per_unit_strain": 0.64, "defect": {"change_in_formation_energy_meV": [-35, 0, 23], "mean_distance_from_Si_to_its_6_nearest_C_Å": [2.085, 2.089, 2.094]}}}, "run_times": ["PBEsol relaxation, in the DFT code (128 atoms): 18 s on 32 vCPUs (AMD EPYC).", "PBEsol relaxation and search for lower states of the perfect supercell, in the DFT code (128 atoms): 54 s on 32 vCPUs (AMD EPYC).", "PBEsol relaxation and search for lower states, in the DFT code (128 atoms): 234 s on 32 vCPUs (AMD EPYC).", "PBEsol relaxations and searches for lower states under strain of the perfect supercell, in the DFT code, 3 runs (128 atoms): 163 to 793 s each on 32 vCPUs (AMD EPYC).", "PBEsol relaxations and searches for lower states under strain, in the DFT code, 3 runs (128 atoms): 533 to 1,058 s each on 32 vCPUs (Intel Xeon).", "r²SCAN relaxation and search for lower states of the perfect supercell, in the DFT code (128 atoms): 128 s on 32 vCPUs (AMD EPYC).", "r²SCAN relaxation and search for lower states, in the DFT code (128 atoms): 582 s on 32 vCPUs (Intel Xeon).", "RPBE relaxation and search for lower states of the perfect supercell, in the DFT code (128 atoms): 79 s on 32 vCPUs (AMD EPYC).", "RPBE relaxation and search for lower states, in the DFT code (128 atoms): 381 s on 32 vCPUs (Intel Xeon)."]}